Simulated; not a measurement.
{"formula": "Ca3Ti2O7", "space_group": "I4/mmm", "property": "Seebeck coefficient against doping and temperature", "of": {"carriers": "electrons"}, "method": {"name": "Boltzmann equation at a constant relaxation time, on HSE06's bands with spin–orbit coupling, as our own script fitted them to its levels and r²SCAN's", "program": "The DFT code and BoltzTraP2 26.3.1", "known_error": "In our only tests with gaps over 1 eV in r²SCAN, on three oxides and TiCoSb, whose gaps reach 2.2 eV, it fell short of all 14 measured coefficients, typically by a third. Our checks add no k-points between the lines that a note describes, so a value can occasionally be off by several times what they show, above all where many bands cross near an edge, as in a supercell."}, "notes": ["Each mass is that of one parabolic band with as many electrons and the same conductivity or Seebeck coefficient.", "While one sign of carrier conducts, the coefficient depends on how the relaxation time changes with energy, and not on its length. The second set of values has scattering in proportion to the density of states, which in doped crystals missed measurements by more, nearly always falling short, and sometimes had the wrong sign.", "The highest power factor is sought among the dopings of 10¹⁷ to 10²¹ per cm³ that give the coefficient the carriers' own sign, and leave the Fermi level within 0.5 eV of the gap.", "Doping only moves the Fermi level in the static crystal's bands, which is crude at 10²¹ per cm³. Phonon drag and polarons are left out, and whether the crystal can be so doped or so heated isn't calculated.", "The remaining notes are on the crystal's structure and ground state.", "The gap in r²SCAN is typically 20 to 30% too narrow, by our tests."], "caution": "Some of these results are doubtful; see the notes after them.", "values": {"net_doping_per_cm3": [1e+18, 1e+19, 1e+20, 1e+21], "seebeck_coefficient_microvolt_per_K": {"300 K": [-509, -312, -131, -26], "600 K": [-595, -397, -206, -51], "900 K": [-642, -444, -249, -76]}, "seebeck_coefficient_with_scattering_by_density_of_states_microvolt_per_K": {"300 K": [-484, -286, -92, -22], "600 K": [-556, -358, -169, -41], "900 K": [-606, -408, -216, -55]}, "seebeck_coefficient_by_axis_microvolt_per_K": {"a": {"300 K": [-509, -312, -131, -26], "600 K": [-595, -397, -206, -51], "900 K": [-642, -444, -249, -75]}, "c": {"300 K": [null, null, null, null], "600 K": [null, null, null, null], "900 K": [null, null, null, null]}}, "conductivity_over_relaxation_time_1e18_per_ohm_m_s": {"300 K": [0.046, 0.46, 4.5, 39], "600 K": [0.044, 0.44, 4.4, 39], "900 K": [0.043, 0.43, 4.2, 38]}, "conductivity_over_relaxation_time_by_axis_1e18_per_ohm_m_s": {"a": {"300 K": [0.069, 0.69, 6.7, 59], "600 K": [0.066, 0.66, 6.5, 58], "900 K": [0.064, 0.64, 6.3, 56]}, "c": {"300 K": [null, null, null, null], "600 K": [null, null, null, null], "900 K": [null, null, null, null]}}, "fermi_level_above_the_conduction_band_bottom_eV": {"300 K": [-0.1, -0.03, 0.05, 0.31], "600 K": [-0.24, -0.12, 0.02, 0.31], "900 K": [-0.4, -0.22, -0.03, 0.3]}, "conductivity_mass_in_electron_masses": {"300 K": [0.61, 0.61, 0.63, 0.72], "600 K": [0.64, 0.64, 0.65, 0.73], "900 K": [0.66, 0.66, 0.67, 0.75]}, "seebeck_mass_in_electron_masses": {"300 K": [1.1, 1.1, 1.1, 0.86], "600 K": [1.1, 1.1, 1.1, 0.86], "900 K": [1.1, 1.1, 1.0, 0.87]}, "highest_power_factor_over_relaxation_time_1e10_W_per_m_K2_s": {"300 K": 7.9, "600 K": 20, "900 K": 32}, "doping_at_that_power_factor_per_cm3": {"300 K": 2e+20, "600 K": 2e+20, "900 K": 3e+20}, "seebeck_coefficient_at_that_power_factor_microvolt_per_K": {"300 K": -104, "600 K": -149, "900 K": -160}, "gap_of_these_bands_eV": 3.39}, "structure": {"cell": {"a": 3.842, "c": 19.48}, "sites": [["Ca", "2a", 0, 0, 0], ["Ca", "4e", 0, 0, 0.1851], ["Ti", "4e", 0, 0, 0.3993], ["O", "2b", 0, 0, 0.5], ["O", "4e", 0, 0, 0.3003], ["O", "8g", 0, 0.5, 0.0987]], "relaxed_in": "r²SCAN", "starting_structure": "a guess, made by putting other elements into another crystal's structure, and relaxing or resizing it with learned potentials"}, "ground_state": {"method": "r²SCAN", "program": "dft", "energy_above_hull_meV_per_atom": 47, "magnetic_order": "none"}, "notes_on_the_results": {"notes": ["The bands are r²SCAN's, corrected by a fit to HSE06's own levels at 49 k-points. Near the edges the fit misses a point that is left out of it by about 2 meV, on average.", "The bands have a gap of 3.39 eV, against a gap of 2.30 eV in r²SCAN with spin–orbit coupling.", "Within 0.3 eV of their bottom, the conduction bands have minima at Γ (one valley) and at the zone-boundary point k = (0, 0, 1) (one valley, 0.09 eV higher). Here k is in the reciprocal axes of the conventional cell. Valleys with a barrier of under 15 meV between them count as one. Where two bands cross, the interpolation can make the crossing look like a valley.", "The sums count the calculated bands' states within 1.2 eV of the band edges, with BoltzTraP2's limit on the Fermi function's argument (fd._FD_XMAX) set to 60. For the second set, our script finds the mean squared velocity at each energy in bins of 0.005 meV, on up to eight randomly shifted k-meshes.", "BoltzTraP2 interpolated the bands from 495 k-points that symmetry leaves distinct, and misses further points near the edges by about 1 meV. The crystal's lattice planes lie up to 9.7 Å apart, so each k-point near a band edge was put on a line of 16 across the zone, at right angles to those planes. As a check, the sums were repeated with lines of half as many, and with a Fourier series that is smoother from one line to the next, each time with other random shifts. That changes the given tables of Seebeck coefficients and conductivities by 3% or less, with a coefficient's size taken as at least 86 μV/K and at most 500. Any that it changes by over 5%, or doesn't give, is null, as is an axis's coefficient wherever its conductivity is. So is any mass or power factor that rests on one, or itself changes by over 10%, or whose best doping isn't settled. The values along an axis are null wherever it conducts under 2% as well as the best, since the fit's errors of a few meV can exceed the bands' own dispersion along it.", "The values without an axis are for grains of all orientations side by side. It can conduct under 5% as well along c as it does at best, so the coefficient there is of little use.", "The remaining notes are on the crystal's structure and ground state.", "Another structure of this formula, one from the Materials Project in space group Cmc2_1, lies 36 meV per atom below the crystal."]}, "run_times": {"this_property": ["r²SCAN+SOC single point with band energies, 3 runs (12 atoms, 72 k-points): from 14 s (bands at 60 k-points) to 29 s (bands at 88 k-points) on 16 vCPUs, summing to 62 s.", "r²SCAN+SOC single point with band energies (12 atoms, 72 k-points, bands at 6 k-points): 20 s on 4 vCPUs (Intel Xeon).", "Gaussian-process model of a hybrid's correction to the bands, 3 runs: 1 to 2 s each on 4 vCPUs (AMD EPYC), summing to 5 s.", "HSE06+SOC single point with band energies, 2 runs (12 atoms, 25 k-points, light settings): 71 s (bands at 19 k-points) and 2.5 min (bands at 24 k-points) on 16 vCPUs (Intel Xeon).", "r²SCAN+SOC single point with band energies, 3 runs (12 atoms, 72 k-points): from 46 s (bands at 120 k-points) to 80 s (bands at 119 k-points) on 16 vCPUs (Intel Xeon), summing to 2.9 min.", "BoltzTraP2, band interpolation and Boltzmann transport, 3 runs (12 atoms, 11 bands): from 18 s (267 irreducible k-points) to 23 s (495 irreducible k-points) on 4 vCPUs (AMD EPYC), summing to 62 s.", "BoltzTraP2, band interpolation and search for valleys (12 atoms, 11 bands, 143 irreducible k-points): 3 s on 4 vCPUs (AMD EPYC).", "Together these used 2.1 vCPU-hours."]}}